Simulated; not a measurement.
{"series": "Ge adatoms on faces of Mo", "what_changes": "the face", "about": "These values are gathered from the members' own records, and the series may have further members that aren't given here. A pair of members is compared in the methods that have both. The methods disagree on it if two put it in opposite orders, each by more than any stated margin, and it's otherwise too close to tell if one is within that margin. Signs are counted likewise. A percentage is null where the mean size is within the margin. Agreement between methods doesn't show that they're right.", "quantities": [{"quantity": "barrier for hopping, in the easiest direction, in eV", "methods_and_checks": ["Plane-wave PAW in the DFT code. Sites and paths were searched on a learned potential that was corrected to each member's first method, and were converged in every semilocal one, while any hybrid's values are single points. A barrier for hopping is the highest saddle on the lowest route that was found from the adatom's lowest site to a copy of it, less that site's energy. On flat faces, mostly of metals, r²SCAN+rVV10's barriers have a median error of 26% against 87 measurements, which misses our mark of 20%."], "members": [{"member": "Mo(100)", "note": "Its own record lists a doubt.", "PBEsol": 1.457, "r²SCAN+rVV10": 1.561, "RPBE": 1.392}, {"member": "Mo(110)", "r²SCAN+rVV10": 0.664, "PBEsol": 0.624, "RPBE": 0.563}, {"member": "Mo(211)", "note": "Its own record lists a doubt.", "r²SCAN+rVV10": 0.508, "PBEsol": 0.467, "RPBE": 0.415}], "agreement": {"margin": 0.02, "all methods": {"on_each_member's_sign": {"agree": 3, "disagree": 0}, "on_each_pair's_order": {"agree": 3, "disagree": 0}}, "r²SCAN+rVV10 against PBEsol": {"on_each_member's_sign": {"agree": 3, "disagree": 0}, "on_each_pair's_order": {"agree": 3, "disagree": 0}, "mean_difference": 0.0617, "mean_absolute_difference_as_percent_of_the_mean_size": 7.3, "mean_absolute_difference_in_changes_between_members_as_percent_of_their_mean_size": 6.5}, "RPBE against PBEsol": {"on_each_member's_sign": {"agree": 3, "disagree": 0}, "on_each_pair's_order": {"agree": 3, "disagree": 0}, "mean_difference": -0.0593, "mean_absolute_difference_as_percent_of_the_mean_size": 7.0, "mean_absolute_difference_in_changes_between_members_as_percent_of_their_mean_size": 1.3}}}, {"quantity": "barrier for exchange with a surface atom, in eV", "methods_and_checks": ["Plane-wave PAW in the DFT code. Sites and paths were searched on a learned potential that was corrected to each member's first method, and were converged in every semilocal one, while any hybrid's values are single points. In an exchange the adatom takes a surface atom's place, and that atom becomes the adatom. On flat faces, mostly of metals, r²SCAN+rVV10's barriers have a median error of 26% against 87 measurements, which misses our mark of 20%."], "members": [{"member": "Mo(100)", "note": "Its own record lists a doubt.", "PBEsol": 1.85, "r²SCAN+rVV10": 1.96, "RPBE": 1.762}, {"member": "Mo(211)", "note": "Its own record lists a doubt.", "r²SCAN+rVV10": 1.79, "PBEsol": 1.705, "RPBE": 1.584}], "agreement": {"margin": 0.02, "all methods": {"on_each_member's_sign": {"agree": 2, "disagree": 0}, "on_each_pair's_order": {"agree": 1, "disagree": 0}}, "r²SCAN+rVV10 against PBEsol": {"on_each_member's_sign": {"agree": 2, "disagree": 0}, "on_each_pair's_order": {"agree": 1, "disagree": 0}, "mean_difference": 0.0975, "mean_absolute_difference_as_percent_of_the_mean_size": 5.5, "mean_absolute_difference_in_changes_between_members_as_percent_of_their_mean_size": 17.2}, "RPBE against PBEsol": {"on_each_member's_sign": {"agree": 2, "disagree": 0}, "on_each_pair's_order": {"agree": 1, "disagree": 0}, "mean_difference": -0.105, "mean_absolute_difference_as_percent_of_the_mean_size": 5.9, "mean_absolute_difference_in_changes_between_members_as_percent_of_their_mean_size": 22.8}}}, {"quantity": "adsorption energy, in eV", "methods_and_checks": ["Plane-wave PAW in the DFT code. Sites and paths were searched on a learned potential that was corrected to each member's first method, and were converged in every semilocal one, while any hybrid's values are single points. An adsorption energy is from the clean slab and the free atom, and is negative where the atom binds. Against 26 measured adsorption energies of metal atoms, nearly all on metals, r²SCAN+rVV10's median error is 26% (0.53 eV; always guessing the measured median gives 15%), and it binds too strongly in 21. That misses our mark of 10%."], "members": [{"member": "Mo(100)", "note": "Its own record lists a doubt.", "PBEsol": -6.461, "r²SCAN+rVV10": -6.287, "RPBE": -5.39}, {"member": "Mo(110)", "r²SCAN+rVV10": -5.291, "PBEsol": -5.36, "RPBE": -4.492}, {"member": "Mo(211)", "note": "Its own record lists a doubt.", "r²SCAN+rVV10": -5.792, "PBEsol": -5.89, "RPBE": -4.895}], "agreement": {"margin": 0.02, "all methods": {"on_each_member's_sign": {"agree": 3, "disagree": 0}, "on_each_pair's_order": {"agree": 3, "disagree": 0}}, "r²SCAN+rVV10 against PBEsol": {"on_each_member's_sign": {"agree": 3, "disagree": 0}, "on_each_pair's_order": {"agree": 3, "disagree": 0}, "mean_difference": 0.114, "mean_absolute_difference_as_percent_of_the_mean_size": 1.9, "mean_absolute_difference_in_changes_between_members_as_percent_of_their_mean_size": 9.5}, "RPBE against PBEsol": {"on_each_member's_sign": {"agree": 3, "disagree": 0}, "on_each_pair's_order": {"agree": 3, "disagree": 0}, "mean_difference": 0.978, "mean_absolute_difference_as_percent_of_the_mean_size": 16.6, "mean_absolute_difference_in_changes_between_members_as_percent_of_their_mean_size": 18.4}}}]}